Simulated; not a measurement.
{"formula": "Rb2TeCl6", "space_group": "Fm-3m", "property": "large polarons", "method": {"name": "r²SCAN+rVV10, by Fröhlich's model and Feynman's solution of it, from the band masses, the Born charges and the vibrations at Γ, with the response to a field in r²SCAN", "program": "dft", "known_error": "In our tests on six simple semiconductors and halides, the electrons' coupling lay within 20% of the value that follows from measurements in five (listed by Devreese, arXiv:cond-mat/0004497) and was half of it in CuCl (whose measured phonon we took from memory), and holes, edges of d or f bands and compounds of Pb, Bi or Po weren't tested."}, "notes": ["Spin–orbit coupling is left out. Where an edge is made of the levels of Te, other than s levels, it can change that carrier's mass severalfold, and the other values change with the mass.", "Masses are in electron masses, at the polar phonons' energy from each band edge, and α is the Fröhlich coupling. The model leaves out short-range forces, which can trap a carrier whatever its α.", "The remaining notes are on the crystal's structure and ground state.", "The gap of a halide in r²SCAN+rVV10 is typically 25 to 35% too narrow, by our tests.", "With spin–orbit coupling a gap in r²SCAN+rVV10 is usually too narrow, so it needn't be nearer the real one than the gap without."], "caution": "Some of these results are doubtful; see the notes after them.", "structure": {"cell": {"a": 10.145}, "sites": [["Rb", "8c", 0.25, 0.25, 0.25], ["Te", "4a", 0, 0, 0], ["Cl", "24e", 0.2507, 0, 0]], "relaxed_in": "r²SCAN+rVV10", "starting_structure": "a measured one from the Crystallography Open Database"}, "values": {"electron_frohlich_coupling": 3.38, "electron_polaron_binding_meV": 74, "electron_polaron_mass_m_e": 1.2, "hole_frohlich_coupling": null, "hole_polaron_binding_meV": null, "hole_polaron_mass_m_e": null, "mean_longitudinal_polar_phonon_meV": 21}, "ground_state": {"method": "r²SCAN+rVV10", "program": "dft", "energy_above_hull_meV_per_atom": 0, "magnetic_order": "none"}, "notes_on_the_results": {"notes": ["ε∞ is 3.32 and ε₀ is 7.49, and 1/ε∞ − 1/ε₀, as a mean over directions, is 0.168. The longitudinal polar modes that screen most lie between 9 and 37 meV. One mean stands for them only roughly.", "Electrons, at L: the conductivity mass is 0.54, and α uses ⟨√m⟩² = 0.55. Summed over the polar modes, α is 3.38, and with a mean phonon of 21 meV the length √(ħ/2mω) is 18.2 Å. The polaron is bound by 73.9 meV, and its mass is 1.2.", "Holes, at W: the conductivity mass is 1.5, and α uses ⟨√m⟩² = 2.4. Summed over the polar modes, α is 7.02, and with a mean phonon of 21 meV the length √(ħ/2mω) is 8.7 Å. The polaron is bound by 170 meV, and its mass is 45. With the band's anisotropy, the coupling is taken to add to the polaron's mass as α = 7.95 would in a round band. By direction and band, the masses run from about 1.2 to 81 or more, so one mass stands for them only roughly. The polaron's binding and mass are unsure, since so strongly coupled a carrier may well trap itself and hop, which a large polaron's model doesn't describe. None of these numbers for the holes counts as a value, since their band is so far from a parabola that the fitted conductivity mass may be far too light.", "The lowest vibration at Γ, at 19 cm⁻¹, is too near zero to tell whether the crystal would distort.", "The remaining notes are on the crystal's structure and ground state.", "Only estimates put some other structures of this formula higher, so one may still be lower. They rest on stored DFT results in the DFT code's r²SCAN, shifted by a fit to the scale of the DFT code's r²SCAN+rVV10. Only the shift depends on structures that a learned potential relaxed."]}, "run_times": {"this_property": ["r²SCAN+rVV10 finite-difference Γ-point phonons with their ground state (9 atoms, 4×4×4 k-mesh): 19 s on 16 vCPUs (AMD EPYC).", "r²SCAN DFPT permittivity and Born charges with their ground state (9 atoms, 4×4×4 k-mesh, further k-points of its own for the field's response): 20 s on 4 vCPUs (AMD EPYC).", "r²SCAN+rVV10 single point with band energies, 2 runs (9 atoms, 4×4×4 k-mesh): 8 s (bands at 35 k-points) and 11 s (bands at 56 k-points) on 4 vCPUs (AMD EPYC).", "Together these used 7.7 vCPU-minutes."]}}